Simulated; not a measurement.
{"formula": "Cs2CuNi3F12", "space_group": "R-3m", "property": "plasma frequency and Fermi velocity", "method": {"name": "r²SCAN+U (U = 3 eV on Cu and 2.4 eV on Ni)", "program": "The DFT code and BoltzTraP2 26.3.1", "known_error": "In our tests on 28 metals, its plasma frequencies missed the measured ones by 13% in the median and were mostly too high, most of all in the magnets Fe and FeSn, at 1.7 and 2.6 times the measured."}, "notes": ["BoltzTraP2 interpolated the bands from 4579 irreducible k-points. The sums over the Fermi surface are at 300 K, without spin–orbit coupling. The plasma frequency is Drude's, unscreened. All electrons are taken to have one mean free path λ, which isn't calculated. Correlations that make electrons heavier are left out.", "These figures depend on the U, and this method can leave a real Mott insulator metallic.", "These are the figures of the magnetic order that is given, and can change much with that order.", "The remaining notes are on the crystal's structure and ground state.", "r²SCAN+U can choose the wrong magnetic order, or give one to a crystal that really has none."], "caution": "Some of these results are doubtful; see the notes after them.", "structure": {"cell": {"a": 7.138, "c": 17.896}, "sites": [["Cs", "6c", 0, 0, 0.3748], ["Cu", "3a", 0, 0, 0], ["Ni", "9d", 0.5, 0, 0.5], ["F", "18h", 0.1267, 0.8733, 0.9406], ["F", "18h", 0.1286, 0.8714, 0.1903]], "relaxed_in": "r²SCAN+U (U = 3 eV on Cu and 2.4 eV on Ni)", "starting_structure": "a calculated one from the Alexandria database"}, "values": {"plasma_frequency_eV": 0.34, "rms_fermi_velocity_1e5_m_per_s": 1.99, "resistivity_times_mean_free_path_1e-16_ohm_m2": 857, "lowest_plasma_frequency_eV": 0.05, "highest_plasma_frequency_eV": 0.42, "resistivity_times_mean_free_path_along_best_axis_1e-16_ohm_m2": 576, "resistivity_times_mean_free_path_along_worst_axis_1e-16_ohm_m2": null, "spin_polarisation_of_current_percent": 100}, "ground_state": {"method": "r²SCAN+U", "program": "dft", "energy_above_hull_meV_per_atom": 0, "magnetic_order": "ferrimagnetic"}, "notes_on_the_results": {"notes": ["The plasma frequency is 0.42 eV in the ab plane and 0.05 along c, with a root mean square of 0.34.", "The resistivity times λ is 576 × 10⁻¹⁶ Ω m² in the ab plane and 38000 along c, with a harmonic mean of 857. A product of over 999 isn't given as a value, since it is only rough, and the k-mesh's noise can make it far too low.", "The mean plasma frequency is 0.34 eV for the majority spin and 0.00 eV for the minority spin, which add in squares. In these sums the two spins have 0.02 and 0.00 states per eV and atom. With one relaxation time, the current's spin polarisation is 100%, in favour of the majority spin.", "A plasma frequency under 0.2 eV may be mostly the k-mesh's noise.", "In this method it has few carriers, whose number rests on a slight overlap of the bands, so these figures are only rough.", "The remaining notes are on the crystal's structure and ground state.", "The crystal comes out as a metal with its U, which suits insulators: a U favours moments, and an order of charges or orbitals that would open a gap can be missed."]}, "run_times": {"this_property": ["r²SCAN+U single point with band energies, 24 runs (18 atoms, 196 k-points, spin-polarised): from 13 s (bands at 85 k-points) to 84 s (bands at 458 k-points) on 16 vCPUs, summing to 21 min.", "BoltzTraP2, band interpolation and Boltzmann transport, 5 runs (18 atoms, 3 bands): from 2 s (44 irreducible k-points) to 14 s (1,652 irreducible k-points) on 4 vCPUs (AMD EPYC), summing to 23 s.", "BoltzTraP2, band interpolation and Boltzmann transport (18 atoms, 3 bands, 4,579 irreducible k-points): 81 s on 32 vCPUs (AMD EPYC).", "Together these used 6.3 vCPU-hours."]}}